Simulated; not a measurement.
{"formula": "Hf6FeZn2", "space_group": "P-62m", "property": "orbital make-up of the electronic states", "method": {"name": "r²SCAN, with Löwdin's projections of the states", "program": "our DFT code", "known_error": "In our tests on 61 crystals, our DFT code and VASP agreed within 0.05 eV on a centre and 1 point on a share nine times in ten, but another choice of orbitals often changes a share by 10 to 60% of itself, and typically moves a centre by 0.1 eV, or by 0.3 for an early metal's d and 0.7 for a metal's p."}, "notes": ["Our DFT code projects the states on free atoms' orbitals, made orthogonal by Löwdin's method, and our own script averages over energy, so counts and shares are approximate.", "A shell's centre is the mean energy of the middle 80% of its filled states, over all its element's atoms, and its marks are the means around their 10% and 90% points. Its count includes its share of the bonds, so a formally empty shell has one too.", "In our tests against measurement (in arXiv:1505.05245 and arXiv:2007.11150), r²SCAN put the d states of Zn and Cd 1.6 to 3.2 eV too high.", "Energies are from the Fermi level, and states are counted down to −12 eV, or −17 for Hf 5d and Zn 3d. A shell may have gaps between its marks, so its centre is a mean and needn't be a level. Weight in a distant band can pull a mark far out, and the centre too.", "Densities of states are of both spins, and are converged to about 5%, except beside narrow peaks and in dips. Those at the Fermi level are averaged over about 0.1 eV, so beside a steep edge they take in its tail.", "The rest of the states lies in shells that aren't named, such as most elements' outer s, or in no orbital, as between the atoms. Most metals' empty p shells aren't projected on, so their neighbours' counts and shares take in part of that weight.", "These states are calculated without spin–orbit coupling, which would split Hf 5d.", "The remaining notes are on the crystal's structure and ground state.", "r²SCAN puts the magnetic metals Cr, Fe and Co too low in energy beside many of their compounds, so one that has been made can seem unstable, most of all where that element is among its competing phases.", "r²SCAN can give a metal moments that are too large, or that the real one lacks, and can choose the wrong order."], "structure": {"cell": {"a": 7.734, "c": 3.321}, "sites": [["Hf", "3f", 0.3948, 0, 0], ["Hf", "3g", 0.7474, 0, 0.5], ["Fe", "1a", 0, 0, 0], ["Zn", "2d", "1/3", "2/3", 0.5]], "relaxed_in": "r²SCAN", "starting_structure": "a calculated one from the Alexandria database"}, "values": {"filled_shells": {"Hf 5d": {"electrons_per_atom": 3.2, "centre_eV": -1.63, "lower_mark_eV": -4.1, "upper_mark_eV": -0.3}, "Fe 3d": {"electrons_per_atom": 6.9, "centre_eV": -2.1, "lower_mark_eV": -3.2, "upper_mark_eV": -0.8}, "Zn 3d": {"electrons_per_atom": 9.9, "centre_eV": -7.03, "lower_mark_eV": -7.1, "upper_mark_eV": -6.9}}, "states_at_the_fermi_level_per_eV_per_atom": 1.09, "mean_states_per_eV_per_atom_in_ranges_from_the_fermi_level": {"−1.5 to 0 eV": 1.11, "−0.3 to 0 eV": 1.14, "0 to 0.3 eV": 1.14, "0 to 1.5 eV": 0.75}, "shares_at_the_fermi_level_percent": {"Hf 5d": 72, "Fe 3d": 7, "Zn 3d": 1, "the rest": 20}, "states_at_the_fermi_level_per_eV_per_atom_of_its_element": {"Hf 5d": 1.18, "Fe 3d": 0.71, "Zn 3d": 0.031}}, "ground_state": {"method": "r²SCAN", "program": "our DFT code", "energy_above_hull_meV_per_atom": 74, "magnetic_order": "antiferromagnetic"}, "notes_on_the_results": {"notes": ["Within 1.5 eV of the Fermi level the density of states, per eV and atom and averaged over about 0.1 eV, is highest (1.38) at −1.05 eV. It stays above half of that from −1.38 to +0.53 eV. Within 1.5 eV of the Fermi level it is lowest (0.53) at +0.80 eV."]}, "run_times": {"this_property": ["Our DFT code, r²SCAN single point with density of states (18 atoms, 165 k-points, 900-point k-mesh for the density of states, spin-polarised): 6.2 min on 16 vCPUs (AMD EPYC)."]}}